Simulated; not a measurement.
{"formula": "SnSeS", "space_group": "Pmn2_1", "property": "electric field gradients and quadrupole couplings", "method": {"name": "r²SCAN+rVV10", "program": "dft", "known_error": "In our tests on 74 crystals, 83 quadrupole couplings of various elements lay typically 10% from the measured ones, and within 25% four times in five, though small ones can be far off."}, "notes": ["The gradients are for atoms at rest. Vzz is the tensor's principal value of largest size. A coupling is the size of eQVzz/h, for the isotope's tabulated quadrupole moment Q (Stone, IAEA, INDC(NDS)-0833, 2021). A site's number counts its element's sites in the structure's order.", "Spin–orbit coupling is left out, which can move the gradients at and beside Sn. In our tests it moved some heavy elements' by next to nothing, and Bi's in Bi₂Se₃ by over half."], "caution": "Some of these results are doubtful; see the notes after them.", "structure": {"cell": {"a": 3.747, "b": 6.474, "c": 12.253}, "sites": [["Sn", "2a", 0, 0.0751, 0.0003], ["Sn", "2a", 0, 0.4183, 0.5], ["Se", "2a", 0, 0.4114, 0.1304], ["Se", "2a", 0, 0.7552, 0.3696], ["S", "2a", 0, 0.0884, 0.6178], ["S", "2a", 0, 0.7459, 0.8824]], "relaxed_in": "r²SCAN+rVV10", "starting_structure": "a calculated one from the Open Quantum Materials Database"}, "values": {"sites": {"Sn1": {"Vzz_1e21_V_per_m2": 0.67, "asymmetry": 0.82}, "Sn2": {"Vzz_1e21_V_per_m2": 0.58, "asymmetry": 0.81}, "Se1": {"Vzz_1e21_V_per_m2": -6.67, "asymmetry": 0.35}, "Se2": {"Vzz_1e21_V_per_m2": -6.67, "asymmetry": 0.41}, "S1": {"Vzz_1e21_V_per_m2": -5.3, "asymmetry": 0.11, "Vzz_axis": "along c", "isotope": "33S", "quadrupole_coupling_size_MHz": 8.89, "highest_NQR_line_MHz": 4.46}, "S2": {"Vzz_1e21_V_per_m2": -5.42, "asymmetry": 0.14, "Vzz_axis": "along c", "isotope": "33S", "quadrupole_coupling_size_MHz": 9.1, "highest_NQR_line_MHz": 4.56}}}, "ground_state": {"method": "r²SCAN+rVV10", "program": "dft", "energy_above_hull_meV_per_atom": 5, "magnetic_order": "none"}, "notes_on_the_results": {"notes": ["By Löwdin's projections, S1's p orbital along the axis of Vzz holds 1.64 electrons, and the two across it 1.46 each on average; S2's p orbital along the axis of Vzz holds 1.64 electrons, and the two across it 1.46 each on average. These counts move charge from anions to cations, so they compare only between sites with like neighbours, and to about 0.03 electron. In our tests an imbalance of under 0.2 electron followed the gradient poorly.", "Where the asymmetry is near 1, Vzz's sign and axis say little.", "The remaining notes are on the crystal's structure and ground state.", "At its size, the gap in r²SCAN+rVV10 is typically 20 to 40% too narrow, by our tests, and can be under half the real one."]}, "run_times": {"this_property": ["r²SCAN+rVV10 single point with electric field gradients (12 atoms, 150 k-points): 60 s on 4 vCPUs (Intel Xeon).", "r²SCAN+rVV10 single point (12 atoms, 150 k-points): 39 s on 4 vCPUs (Intel Xeon).", "Together these used 6.6 vCPU-minutes."]}}